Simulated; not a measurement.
{"formula": "Ce4MgTi3O12", "space_group": "P-1", "property": "relaxed structure and formation energy", "method": {"name": "r²SCAN+U (U = 1 eV on Ce and 1.4 eV on Ti)", "program": "dft", "known_error": "On oxides and halides of Ce and uranium in our tests, it missed measured formation enthalpies by 0.04 eV per atom on average."}, "notes": ["A learned potential took the relaxation's first steps, and DFT finished it. No distortion of lower symmetry was looked for, except any that an order of spins or orbitals brings, so the crystal may be unstable against one.", "The hull is built from a list of measured and predicted phases of these elements, in the same method. Most of those were relaxed by a learned potential and then loosely by DFT, which in a few left the potential's cell as it was.", "The energies of the metals with a U, and of O₂, F₂ and Cl₂, each have a shift that is fitted to measured formation enthalpies.", "A label such as Ce1 counts that element's sites, in the structure's order.", "The formation energy is relative to Ce's fitted energy, hcp Mg, Ti's fitted energy and O₂'s fitted energy.", "Our list of phases has no other structure of this formula, so none was compared.", "The electrons with a U may settle in several states, and this is the lowest that a search found in this cell. The moment on Ce is the spin alone, without the orbital moment, which opposes the spin and is usually larger.", "In our tests on oxides, the gap in r²SCAN with a U missed measured ones by 0.5 eV on average, and was about as often too wide as too narrow.", "r²SCAN+U can choose the wrong magnetic order, or give one to a crystal that really has none."], "caution": "Some of these results are doubtful; see the notes after them.", "values": {"formation_energy_eV_per_atom": -3.576, "energy_above_hull_meV_per_atom": 0, "band_gap_eV": 0.77, "gap_is_direct": false, "least_direct_gap_eV": 0.82, "density_g_per_cm3": 6.22, "volume_Å3_per_atom": 12.28, "magnetic_order": "ferromagnetic", "kind_of_order_is_decided_in_this_method": false, "net_moment_μB_per_formula_unit": 6.0, "dimensions_of_bonding": 3, "is_polar": false, "nearest_neighbours_Å": {"Ti–O": 1.96, "Mg–O": 2.05, "Ce–O": 2.36}, "neighbours": {"Ce1 and Ce2": "8 O at 2.36 to 2.78 Å [2 more O at 3.19 to 3.25 Å]", "Mg": "6 O (2 at 2.05 and 4 at 2.10 Å) [MgO₆ octahedron]", "Ti1 and Ti3": "6 O at 1.99 to 2.09 Å [TiO₆ octahedron]", "Ti2": "6 O (2 at 1.96, 2 at 1.97 and 2 at 1.98 Å) [TiO₆ octahedron]", "O1": "1 Ti at 1.99 Å, 1 Mg at 2.05 Å and 2 Ce at 2.36 and 2.49 Å", "O2": "2 Ti at 1.99 and 2.09 Å (150° apart) and 3 Ce (1 at 2.42, 1 at 2.71 and 1 at 2.74 Å)", "O3 and O5": "1 Ti at 1.96 to 1.98 Å, 1 Mg at 2.10 Å and 3 Ce at 2.41 to 2.78 Å", "O4": "2 Ti at 2.04 and 2.06 Å (150° apart) and 3 Ce (1 at 2.39, 1 at 2.66 and 1 at 2.74 Å)", "O6": "2 Ti at 1.97 and 2.07 Å (152° apart) and 2 Ce at 2.40 and 2.53 Å"}, "shortest_distances_of_other_pairs_Å": {"Ce–Ti": 3.2, "Ce–Mg": 3.22, "Ce–Ce": 3.85, "Mg–Ti": 3.93, "Ti–Ti": 3.93}, "lowest_mixture_of_other_formulas": [{"formula": "CeTiO3", "space_group": "Pnma", "share_of_atoms": 0.5, "formation_energy_eV_per_atom": -3.563, "structure_is_from": "OQMD"}, {"formula": "Ce2TiO5", "space_group": "Pnma", "share_of_atoms": 0.4, "formation_energy_eV_per_atom": -3.721, "structure_is_from": "the Materials Project"}, {"formula": "MgO", "space_group": "Fm-3m", "share_of_atoms": 0.1, "formation_energy_eV_per_atom": -3.047, "structure_is_from": "the Materials Project"}], "energy_above_that_mixture_meV_per_atom": -1}, "structure": {"cell": {"a": 5.558, "b": 5.625, "c": 7.857, "alpha": 89.32, "beta": 90.15, "gamma": 90.38}, "sites": [["Ce", "2i", 0.0117, 0.5494, 0.752], ["Ce", "2i", 0.4954, 0.043, 0.7517], ["Mg", "1a", 0, 0, 0], ["Ti", "1b", 0, 0, 0.5], ["Ti", "1e", 0.5, 0.5, 0], ["Ti", "1h", 0.5, 0.5, 0.5], ["O", "2i", 0.0858, 0.0188, 0.254], ["O", "2i", 0.2073, 0.3045, 0.544], ["O", "2i", 0.2179, 0.2996, 0.9555], ["O", "2i", 0.2987, 0.7996, 0.5454], ["O", "2i", 0.299, 0.7842, 0.9553], ["O", "2i", 0.4148, 0.5163, 0.2433]], "relaxed_in": "r²SCAN+U (U = 1 eV on Ce and 1.4 eV on Ti)", "before_relaxation": {"source": "a guess, made by putting other elements into another crystal's structure, and relaxing or resizing it with learned potentials", "space_group": "P-1", "cell": {"a": 5.509, "b": 5.678, "c": 7.824, "alpha": 89.57, "beta": 89.99, "gamma": 89.8}, "sites": [["Ce", "2i", 0.012, 0.5563, 0.7521], ["Ce", "2i", 0.4904, 0.0534, 0.7536], ["Mg", "1a", 0, 0, 0], ["Ti", "1b", 0, 0, 0.5], ["Ti", "1e", 0.5, 0.5, 0], ["Ti", "1h", 0.5, 0.5, 0.5], ["O", "2i", 0.0875, 0.0215, 0.2549], ["O", "2i", 0.2022, 0.2956, 0.5446], ["O", "2i", 0.208, 0.304, 0.9564], ["O", "2i", 0.2977, 0.7955, 0.5443], ["O", "2i", 0.3029, 0.7912, 0.9536], ["O", "2i", 0.4157, 0.5193, 0.2488]]}}, "notes_on_the_results": {"notes": ["Through its 8 O, Ce1 shares faces with 1 Mg and 1 Ti, edges with 4 Ce and 4 Ti, and corners with 6 Ce, 1 Mg and 1 Ti. Through its 8 O, Ce2 shares faces with 2 Ti, edges with 4 Ce, 2 Mg and 2 Ti, and corners with 6 Ce and 2 Ti. Through its 6 O, Mg shares faces with 2 Ce, edges with 4 Ce, and corners with 2 Ce and 6 Ti. Through its 6 O, Ti1 shares faces with 2 Ce, edges with 4 Ce, and corners with 2 Ce, 2 Mg and 4 Ti (Ti–O–Ti 150°). Through its 6 O, Ti2 shares faces with 2 Ce, edges with 4 Ce, and corners with 2 Ce, 4 Mg and 2 Ti (Ti–O–Ti 152°). Through its 6 O, Ti3 shares faces with 2 Ce, edges with 4 Ce, and corners with 2 Ce and 6 Ti (Ti–O–Ti 150 to 152°).", "The relaxed crystal is itself among the listed phases, one built by analogy with a form of La₄MgTi₃O₁₂.", "The magnetic order is undecided, since the lowest states are too close to rank with confidence.", "Occupations of the f and d shells' natural orbitals, out of 1 for each spin, with U = 1 eV on Ce and 1.4 eV on Ti: Ce1, majority 0.99, 0.04, 0.03, 0.02 × 2, 0.01 × 2 and minority 0.02 × 3, 0.01 × 4; Ce2, majority 0.98, 0.04, 0.03, 0.02 × 2, 0.01 × 2 and minority 0.03, 0.02 × 2, 0.01 × 4; Ti1, majority 0.87, 0.25, 0.21, 0.14, 0.11 and minority 0.23, 0.20, 0.11, 0.10, 0.08; Ti2, majority 0.30, 0.29, 0.22, 0.17 × 2 and minority 0.30, 0.28, 0.17, 0.16, 0.15. Other sites are left out.", "The band gap is indirect, from the zone-boundary point k = (−0.5, 0.5, 0.5) to Γ. Both edges of the gap belong to the majority spin. The least direct gap within one spin lies at the zone-boundary point k = (−0.5, 0.5, 0.5). Here k is in the reciprocal axes of the conventional cell."]}, "run_times": {"relaxation_and_ground_state": ["The learned potential PET-MAD, first guess at the structure, which DFT may not use (20 atoms): 15 s on 4 vCPUs (AMD EPYC).", "r²SCAN+U single point, 49 runs: from 46 s (20 atoms, 72 k-points, spin-polarised, light settings) to 27 min (20 atoms, 150 k-points, spin-polarised) on 16 vCPUs, summing to 3.8 h.", "r²SCAN+U single point, 6 runs (40 atoms, spin-polarised): from 22 min (90 k-points) to 49 min (96 k-points) on 32 vCPUs (Intel Xeon), summing to 3.8 h.", "r²SCAN+U single point, 2 runs (20 atoms, 24 k-points, spin-polarised, light settings): 56 s to 2.4 min each on 4 vCPUs (Intel Xeon).", "r²SCAN+U search for the lowest filling of the orbitals, 2 runs (20 atoms, 12 k-points, spin-polarised, light settings): 5.0 to 6.3 min each on 4 vCPUs.", "r²SCAN+U relaxation, with its SCF unconverged, 3 runs (spin-polarised): from 5.0 min to 7.3 min (both of those: 40 atoms, 36 k-points) on 16 vCPUs (Intel Xeon), summing to 19 min.", "r²SCAN+U relaxation, 2 runs (20 atoms, 72 k-points, spin-polarised): 2.8 min (2 steps) and 24 min (12 steps) on 16 vCPUs.", "r²SCAN+U relaxation, 2 runs (40 atoms, 36 k-points, spin-polarised): 19 min (5 steps) and 41 min (4 steps) on 32 vCPUs (Intel Xeon).", "r²SCAN+U single point, with its SCF unconverged, 2 runs (40 atoms, 96 k-points, spin-polarised): 5.6 to 15 min each on 16 vCPUs.", "r²SCAN+U single point with band energies, 3 runs (20 atoms, 192 k-points, spin-polarised): from 2.5 min (bands at 30 k-points) to 4.8 min (bands at 274 k-points) on 16 vCPUs (Intel Xeon), summing to 11 min.", "Together these used 235 vCPU-hours."]}}